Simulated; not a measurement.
{"material": "amorphous Ti₈₅Bi₁₀W₅ oxide", "nominal_atomic_percent": {"Bi": 3.33, "O": 66.67, "Ti": 28.33, "W": 1.67}, "how_its_cells_were_made": "The learned potential PET-MAD-S 1.6 cooled 6 melts of about 100 atoms (starting temperature 2800 to 3400 K) at 61 to 75 K/ps, with its pressure corrected to DFT's, to 45% of their starting temperature, and then to 300 K in a few ps. VASP, in r²SCAN+rVV10 without spin, then relaxed each glass's atoms and volume at 0 K. Springs kept the hot anions from pairing. So fast a quench leaves more disorder than a real glass has, and the composition may really crystallise or unmix.", "cell": "Number 2 of 5. One cell's values scatter about the glass's.", "atoms_in_the_cell": {"Bi": 4, "O": 68, "Ti": 28, "W": 2}, "structure": {"method": "A learned potential's quench, last relaxed in r²SCAN+rVV10 by our DFT code.", "cubic_cell_side_angstrom": 10.676, "positions_angstrom": {"Bi": [[0.58, 4.27, 1.55], [3.18, 2.43, 10.24], [3.98, 8.24, 6.23], [7.71, 9.33, 0.62]], "O": [[9.03, 3.72, 5.44], [7.41, 3.76, 0.29], [3.21, 5.14, 7.77], [5.43, 3.74, 6.94], [6.32, 8.6, 9.76], [0.69, 3.11, 4.49], [1.82, 4.31, 10.4], [4.29, 1.84, 3.77], [0.97, 7.56, 10.58], [1.65, 10.31, 8.14], [6.89, 0.74, 2.64], [2.21, 9.12, 1.91], [6.93, 8.15, 2.56], [4.6, 7.72, 1.3], [6.76, 5.42, 9.15], [1.23, 10.39, 10.59], [4.92, 9.92, 2.96], [7.77, 8.72, 7.39], [8.68, 3.16, 2.51], [7.19, 5.79, 3.43], [8.83, 6.43, 8.05], [7.43, 0.07, 5.21], [1.86, 5.46, 4.68], [6.81, 0.48, 8.52], [3.21, 10.25, 6.03], [1.92, 2.4, 8.53], [4.28, 5.69, 9.97], [8.49, 7.25, 5.25], [0.86, 1.04, 6.37], [4.57, 5.05, 1.94], [4.22, 6.84, 3.75], [9.71, 1.01, 4.37], [10.11, 9.4, 6.01], [8.56, 7.78, 10.05], [2.72, 7.67, 8.44], [9.61, 5.3, 10.45], [5.84, 8.97, 5.29], [0.02, 8.39, 8.32], [1.63, 0.67, 3.53], [6.57, 6.07, 0.88], [8.64, 9.2, 3.66], [8.15, 1.18, 0.19], [3.06, 2.33, 5.85], [3.5, 9.39, 10.09], [3.27, 0.72, 1.46], [7.5, 2.92, 8.42], [0.12, 6.46, 6.19], [5.59, 2.59, 1.36], [2.46, 3.62, 2.7], [9.66, 10.58, 9.16], [0.61, 8.33, 3.86], [0.27, 3.76, 6.88], [5.04, 3.4, 9.43], [10.45, 10.14, 2.12], [6.62, 3.18, 4.36], [5.52, 10.49, 0.51], [5.61, 6.78, 7.48], [4.21, 4.33, 4.6], [5.61, 1.31, 6.42], [0.74, 5.67, 8.66], [9.2, 1.19, 7.14], [1.83, 6.17, 2.19], [0.81, 2.02, 1.19], [9.78, 2.97, 9.32], [9.72, 7.36, 1.93], [5.08, 9.39, 7.64], [9.72, 5.45, 3.78], [4.19, 1.06, 8.65]], "Ti": [[5.03, 10.07, 9.39], [7.48, 2.19, 1.5], [5.69, 6.66, 2.37], [8.27, 4.38, 9.54], [10.12, 6.91, 9.6], [9.52, 7.62, 6.67], [1.66, 8.9, 9.35], [5.15, 2.76, 5.27], [10.54, 10.41, 7.52], [7.15, 7.39, 8.56], [8.12, 4.19, 3.9], [2.68, 0.92, 7.03], [5.58, 4.68, 0.37], [10.22, 9.93, 4.12], [0.85, 7.76, 2.18], [8.59, 7.15, 3.42], [10.08, 2.12, 5.71], [8.61, 1.36, 8.99], [6.66, 10.15, 6.7], [6.72, 9.77, 3.83], [5.82, 2.19, 8.08], [2.29, 2.26, 4.13], [2.54, 5.99, 9.21], [0.64, 3.75, 8.63], [0.1, 4.91, 5.29], [4.97, 1.08, 2.29], [5.03, 5.15, 8.15], [3.98, 9.33, 1.36]], "W": [[1.28, 0.33, 1.58], [3.21, 5.32, 3.5]]}}, "density": {"method": "The volume that VASP's r²SCAN+rVV10 gave after the learned potential's quench.", "known_error": "It was 4% from the measured density (root mean square) in 45 oxide glasses and dense films.", "g_per_cm3": 4.96}, "thermal_conductivity": {"method": "Calculated by the harmonic theory of Allen and Feldman, in r²SCAN+rVV10 without spin, by our plane-wave PAW DFT code. That relaxed the cell's atoms again at its volume, to 0.003 eV/Å, and found its force constants by perturbation theory, at 500 eV and Γ. They were interpolated to 4×4×4 wavevectors, with the long-ranged forces of the Born charges. A mode's diffusivity sums its couplings to the others by the heat flux, and we gave that sum's delta function a Gaussian's standard deviation of 1.2 meV, which is four spacings of the lower half of the modes. The modes have Bose–Einstein statistics, and the structure is frozen at every temperature. Anharmonicity, the long free paths of sound waves, any electrons' heat and a film's interfaces are left out.", "known_error": "It usually reads low, and it failed its check on films. For about 55 bulk oxide glasses at room temperature, it gave a median 0.8 of the measured value, and 0.65 to 1.1 for eight in ten. About a quarter of those were measured as diffusivities, which we multiplied by our own heat capacities. For 19 oxide and nitride films the median was 0.8 too, but that range was 0.5 to 1.6, and it predicted the changes between one laboratory's films no better than assuming none. In–Zn and In–Ga–Zn oxides read 0.45 to 0.75, and no oxide of Hf or Zr could be checked. Other temperatures are nearly unchecked, and the cold values can be much lower still, as Si₃N₄'s was at 100 K.", "at_300_k_w_per_m_k": 0.963, "along_x_y_and_z_at_300_k_w_per_m_k": [0.96, 1.02, 0.91], "by_temperature_w_per_m_k": {"100 K": 0.41, "150 K": 0.618, "200 K": 0.772, "250 K": 0.883, "300 K": 0.963, "400 K": 1.06, "500 K": 1.12, "600 K": 1.15}}, "dielectric_response": {"method": "Perturbation theory in r²SCAN+rVV10 by our DFT code, on a shifted 2×2×2 mesh, with the ions' part from the harmonic modes at Γ. One soft mode can dominate that part in a cell.", "known_error": "These weren't themselves checked against measurements. In 356 oxide cells both constants were a median 2% above those of a method in VASP, whose static constant erred by about 25% against measured oxides. That one was 1.6 to 1.8 times too high for five of nine films with much La or Zr, and only 0.4 to 0.6 of the four highest measured constants, those of Nb₂O₅, SrTa₂O₆, LaLuO₃ and a bismuth borate.", "electronic_dielectric_constant": 5.58, "static_dielectric_constant": 33.1, "mean_born_charges_e": {"Bi": 4.61, "O": -2.69, "Ti": 5.35, "W": 7.22}}, "notes_on_the_results": {"remarks": ["One melt gave no relaxation. The relaxation stalled."]}, "run_times": ["r²SCAN+rVV10 relaxation, perturbation theory with a field and Allen–Feldman sums in our DFT code (102 atoms): 619 s on 16 vCPUs (AMD EPYC)."]}